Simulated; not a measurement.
{"series": "Ir(cod)* (cod is 1,5-cyclooctadiene, C8H12), on the clean faces of conductors", "what_changes": "the face", "about": "These values are gathered from the members' own records, and the series may have further members that aren't given here. A pair of members is compared in the methods that have both. The methods disagree on it if two put it in opposite orders, each by more than any stated margin, and it's otherwise too close to tell if one is within that margin. Signs are counted likewise. A percentage is null where the mean size is within the margin. Agreement between methods doesn't show that they're right.", "quantities": [{"quantity": "the energy of Ir(solid) + 8 CH4(g) → Ir(cod)* + 10 H2(g), in eV", "methods_and_checks": ["Plane-wave PAW DFT. rev-vdW-DF2 made the structures and vibrations, from starts that learned potentials proposed, and r²SCAN+rVV10, optB88-vdW and RPBE are single points on those structures. optB88-vdW is close kin to rev-vdW-DF2, so their agreement shows little, and RPBE has no dispersion, so it binds large fragments too weakly. A star marks what is adsorbed. Each fragment is alone in its cell on a clean face, where a film that grows is crowded and rough. Energies are electronic, with no zero-point energy unless they say so. Against 9 binding energies of H, O and small molecules on Ru, Rh and Ir, derived from measurements, the mean absolute error was 0.33 eV (29% of the mean size) in rev-vdW-DF2, 0.49 (43%) in r²SCAN+rVV10, 0.33 (29%) in optB88-vdW and 0.29 (25%) in RPBE. In rev-vdW-DF2, all of them were too strong. RPBE's error is mostly that of NH₃ and two alkanes, which it binds too weakly or not at all. In rev-vdW-DF2, 7 differences between them of over 0.2 eV (0.61 on average) were 25% off, and 100% had the right sign. So rev-vdW-DF2 missed our pass mark (0.2 eV and 25%, with differences under 50% off and 85% right in sign). Trends between faces are barely tested. No measured case had a halogen, a precursor or a large ligand, or was on Mo or a compound. In all 26 whole reactions that were checked against tabulated enthalpies (of metal halides, carbonyls and RuO₄), all four methods put the way from the gaseous precursor to the film too far uphill, by a mean 1.6 to 1.9 eV a molecule (47% to 57% of the mean size). Their spread doesn't show this error, and how it's shared among the steps is unknown."], "members": [{"member": "Ir(100)", "rev-vdW-DF2": 5.73, "r²SCAN+rVV10": 6.38, "optB88-vdW": 5.64, "RPBE": 8.03}, {"member": "Ir(111)", "rev-vdW-DF2": 6.56, "r²SCAN+rVV10": 7.26, "optB88-vdW": 6.45, "RPBE": 8.86}, {"member": "Ir(211)", "rev-vdW-DF2": 5.3, "r²SCAN+rVV10": 5.85, "optB88-vdW": 5.29, "RPBE": 8.0}, {"member": "IrAl(110)", "rev-vdW-DF2": 6.75, "r²SCAN+rVV10": 7.53, "optB88-vdW": 6.63, "RPBE": 8.92}, {"member": "IrSi(011)", "rev-vdW-DF2": 6.11, "r²SCAN+rVV10": 6.79, "optB88-vdW": 6.12, "RPBE": 8.54}], "agreement": {"margin": 0.05, "all methods but RPBE": {"on_each_member's_sign": {"agree": 5, "disagree": 0}, "on_each_pair's_order": {"agree": 10, "disagree": 0}}, "all methods": {"on_each_member's_sign": {"agree": 5, "disagree": 0}, "on_each_pair's_order": {"agree": 9, "disagree": 0, "too_close_to_tell": 1}}, "r²SCAN+rVV10 against rev-vdW-DF2": {"on_each_member's_sign": {"agree": 5, "disagree": 0}, "on_each_pair's_order": {"agree": 10, "disagree": 0}, "mean_difference": 0.672, "mean_absolute_difference_as_percent_of_the_mean_size": 11.0, "mean_absolute_difference_in_changes_between_members_as_percent_of_their_mean_size": 13.7}, "optB88-vdW against rev-vdW-DF2": {"on_each_member's_sign": {"agree": 5, "disagree": 0}, "on_each_pair's_order": {"agree": 10, "disagree": 0}, "mean_difference": -0.064, "mean_absolute_difference_as_percent_of_the_mean_size": 1.1, "mean_absolute_difference_in_changes_between_members_as_percent_of_their_mean_size": 9.7}, "RPBE against rev-vdW-DF2": {"on_each_member's_sign": {"agree": 5, "disagree": 0}, "on_each_pair's_order": {"agree": 9, "disagree": 0, "too_close_to_tell": 1}, "mean_difference": 2.38, "mean_absolute_difference_as_percent_of_the_mean_size": 39.1, "mean_absolute_difference_in_changes_between_members_as_percent_of_their_mean_size": 31.9}}}]}